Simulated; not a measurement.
{"formula": "Pt2Cu3Zn4", "space_group": "C2/m", "property": "relaxed structure and formation energy", "method": {"name": "r²SCAN", "program": "our DFT code", "known_error": "On alloys and other crystals with few anions or none in our tests, it missed measured formation enthalpies by 0.05 eV per atom and volumes by 1.5% on average. Its competing phases and elements may have used any of our builds. Put on one zero, their energies agreed within 0.13 meV per atom in nine of ten, but about one magnetic run in fifty ended in another state."}, "notes": ["A learned potential took the relaxation's first steps, and DFT finished it. No distortion of lower symmetry was looked for, except any that an order of spins or orbitals brings, so the crystal may be unstable against one.", "The values with spin–orbit coupling rest on a further run, with no atom moved. All the others leave it out. In our tests on six compounds, our DFT code and VASP differed by 0.01 eV per atom on average in the coupling's effect on the formation energy.", "The hull is built from a list of measured and predicted phases of these elements, in the same method. Most of those were relaxed by a learned potential and then loosely by DFT, which in a few left the potential's cell as it was.", "In our tests the cohesive energies of 22 transition metals missed by 0.4 eV per atom on average, and a compound carries its elements' errors in proportion.", "The states at the Fermi level are averaged over about 0.1 eV.", "A label such as Cu1 counts that element's sites, in the structure's order.", "The formation energy is relative to fcc Pt, fcc Cu and hcp Zn.", "Our list of phases has no other structure of this formula, so none was compared."], "structure": {"cell": {"a": 8.108, "b": 3.831, "c": 7.926, "beta": 105.11}, "sites": [["Pt", "4i", 0.3329, 0, 0.7799], ["Cu", "2a", 0, 0, 0], ["Cu", "4i", 0.3363, 0, 0.4416], ["Zn", "4i", 0.0085, 0, 0.3402], ["Zn", "4i", 0.3346, 0, 0.1125]], "relaxed_in": "r²SCAN", "before_relaxation": {"source": "a calculated one from the Alexandria database", "space_group": "C2/m", "cell": {"a": 8.276, "b": 3.832, "c": 8.093, "beta": 105.53}, "sites": [["Pt", "4i", 0.3323, 0, 0.7804], ["Cu", "2a", 0, 0, 0], ["Cu", "4i", 0.335, 0, 0.4426], ["Zn", "4i", 0.0078, 0, 0.3402], ["Zn", "4i", 0.3357, 0, 0.1125]]}}, "values": {"formation_energy_eV_per_atom": -0.347, "energy_above_hull_meV_per_atom": 10, "cohesive_energy_eV_per_atom": 3.56, "band_gap_eV": 0.0, "states_at_fermi_level_per_eV_per_atom": 0.25, "unenhanced_sommerfeld_coefficient_mJ_per_K2_per_mol_of_atoms": 0.58, "density_g_per_cm3": 11.77, "volume_Å3_per_atom": 13.2, "magnetic_order": "none", "formation_energy_with_spin_orbit_eV_per_atom": -0.332, "band_gap_with_spin_orbit_eV": 0.0, "states_at_fermi_level_with_spin_orbit_per_eV_per_atom": 0.25, "dimensions_of_bonding": 3, "is_polar": false, "nearest_neighbours_Å": {"Cu–Zn": 2.57, "Pt–Zn": 2.61}, "neighbours": {"Pt": "7 Zn at 2.61 to 2.68 Å and 5 Cu (1 at 2.69, 2 at 2.70 and 2 at 2.72 Å) [cuboctahedron]", "Cu1": "8 Zn (4 at 2.62, 2 at 2.63 and 2 at 2.68 Å) and 4 Pt at 2.70 Å [cuboctahedron]", "Cu2": "6 Zn at 2.57 to 2.67 Å, 3 Cu (1 at 2.57 and 2 at 2.68 Å) and 3 Pt (1 at 2.69 and 2 at 2.72 Å) [cuboctahedron]", "Zn1": "6 Cu at 2.57 to 2.68 Å, 3 Zn (1 at 2.57 and 2 at 2.75 Å) and 3 Pt (2 at 2.62 and 1 at 2.68 Å) [cuboctahedron]", "Zn2": "4 Cu (1 at 2.61, 2 at 2.62 and 1 at 2.63 Å), 4 Pt (1 at 2.61, 2 at 2.62 and 1 at 2.63 Å) and 4 Zn (2 at 2.73 and 2 at 2.75 Å) [cuboctahedron]"}, "shortest_distances_of_other_pairs_Å": {"Pt–Pt": 3.82}, "lowest_mixture_of_other_formulas": [{"formula": "PtCuZn2", "space_group": "I4/mmm", "share_of_atoms": 0.778, "formation_energy_eV_per_atom": -0.401, "structure_is_from": "Alexandria"}, {"formula": "Cu3Zn", "space_group": "Pm-3m", "share_of_atoms": 0.111, "formation_energy_eV_per_atom": -0.076, "structure_is_by_analogy": true}, {"formula": "PtCu2Zn", "space_group": "P4/mmm", "share_of_atoms": 0.111, "formation_energy_eV_per_atom": -0.333, "structure_is_by_analogy": true}], "energy_above_that_mixture_meV_per_atom": 10}, "notes_on_the_results": {"notes": ["The relaxed crystal is itself among the listed phases, one from Alexandria.", "No lower state came from starting with parallel spins."]}, "run_times": {"relaxation_and_ground_state": ["The learned potential PET-MAD, first guess at the structure, which DFT may not use (9 atoms): 13 s on 4 vCPUs (AMD EPYC).", "Our DFT code, r²SCAN single point, 2 runs (9 atoms): 10 s (288 k-points, light settings) and 11 s (72 k-points, spin-polarised) on 4 vCPUs (AMD EPYC).", "Our DFT code, r²SCAN single point, 3 runs (9 atoms): from 10 s (288 k-points, spin-polarised, light settings) to 14 s (768 k-points) on 16 vCPUs (AMD EPYC), summing to 35 s.", "Our DFT code, r²SCAN relaxation, 2 runs (9 atoms): 18 s (768 k-points, 5 steps) and 21 s (320 k-points, 6 steps) on 16 vCPUs (AMD EPYC).", "Our DFT code, r²SCAN single point with band energies (9 atoms, 384 k-points, bands at 546 k-points): 15 s on 16 vCPUs (AMD EPYC).", "Our DFT code, r²SCAN single point with density of states (9 atoms, 192 k-points, 1,536-point k-mesh for the density of states): 11 s on 16 vCPUs (AMD EPYC).", "Our DFT code, r²SCAN+SOC single point with density of states (9 atoms, 192 k-points, 1,536-point k-mesh for the density of states): 47 s on 16 vCPUs (AMD EPYC).", "Together these used 41 vCPU-minutes."]}}